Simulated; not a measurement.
{"formula": "Ag2Cu3Cl8", "space_group": "C2/m", "property": "magnetic ground state among collinear orders", "method": {"name": "r²SCAN+U (U = 3 eV on Cu)", "program": "dft", "known_error": "It can choose the wrong order, or give one to a crystal that really has none, and on three antiferromagnets of divalent Cu in our tests, r²SCAN with a U made the strongest coupling 1.3 to 1.9 times the measured one. Its competing phases and elements may have used any of our builds. Put on one zero, their energies agreed within 0.13 meV per atom in nine of ten, but about one magnetic run in fifty ended in another state."}, "notes": ["The moments are spins alone, and a site's is that within a sphere whose radius is about 0.4 of its atom's shortest bond.", "A label such as Cu1 counts that element's sites, in the structure's order.", "In our tests on five chlorides and bromides, the gap in r²SCAN with a U was up to 1.5 eV too narrow.", "Where Cu is beyond divalent, the gap and the moments can be false: r²SCAN with a U gave both to LaCuO₃, whose films are paramagnetic metals (Wang et al., arXiv:2504.07369, 2025)."], "caution": "Some of these results are doubtful; see the notes after them.", "structure": {"cell": {"a": 12.454, "b": 6.788, "c": 6.913, "beta": 94.12}, "sites": [["Ag", "4i", 0.2838, 0, 0.8929], ["Cu", "2a", 0, 0, 0], ["Cu", "4h", 0, 0.2468, 0.5], ["Cl", "4i", 0.1087, 0, 0.3946], ["Cl", "4i", 0.3873, 0, 0.58], ["Cl", "8j", 0.1096, 0.2368, 0.8803]], "relaxed_in": "r²SCAN+U (U = 3 eV on Cu)", "starting_structure": "a calculated one from the Alexandria database"}, "values": {"magnetic_order": "antiferromagnetic", "kind_of_order_is_decided_in_this_method": true, "net_moment_μB_per_formula_unit": 0.0, "site_moments_μB": {"Cu1": [0.55, -0.55], "Cu2": [0.58, -0.58], "Cl1": [0.16, -0.16], "Cl3": [0.08, -0.08]}, "list_of_orders": [{"order": "the ground state's order (spins opposed in none of the Cu2–Cu2 pairs at 3.35 Å, all at 3.44 Å, all of the Cu1–Cu2 pairs at 3.84 Å and half of the Cu2–Cu2 pairs at 6.23 Å)", "energy_meV_per_magnetic_atom": -5.1}, {"order": "spins opposed in none of the Cu2–Cu2 pairs at 3.35 Å, all at 3.44 Å, none of the Cu1–Cu2 pairs at 3.84 Å and half of the Cu2–Cu2 pairs at 6.23 Å", "energy_meV_per_magnetic_atom": -4.4}, {"order": "parallel spins", "energy_meV_per_magnetic_atom": 0}, {"order": "spins opposed in all of the Cu2–Cu2 pairs at 3.35 Å, all at 3.44 Å, half of the Cu1–Cu2 pairs at 3.84 Å and all of the Cu2–Cu2 pairs at 6.23 Å", "energy_meV_per_magnetic_atom": 9.5}]}, "ground_state": {"method": "r²SCAN+U", "program": "dft", "energy_above_hull_meV_per_atom": 27}, "notes_on_the_results": {"notes": ["By their coarse meshes of k-points, the list's energies can be several meV off.", "Spins are parallel out to 3.35 Å, and opposed in all of the Cu2–Cu2 pairs at 3.44 Å and in all of the Cu1–Cu2 pairs at 3.84 Å. The spins form alternating (110) layers, 1.5 to 3.0 Å apart.", "This is the lowest state found from 18 collinear starts. The list's distances and energies, per Cu, are from rougher runs with fewer k-points, on the structure relaxed from parallel spins. With the full k-points, and relaxed only where that promised a gain, this state lies 5.1 meV per Cu below parallel spins. Relaxing this order promised next to no gain, so its structure is the one to which the parallel start relaxed. The list leaves out further states, from +0.2 up.", "The electrons with a U may settle in several states, and this is the lowest that a search found in this cell."]}}